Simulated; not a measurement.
{"formula": "CaLaCu2O5", "space_group": "P4/mmm", "property": "relaxed structure and formation energy", "method": {"name": "r²SCAN", "program": "dft", "known_error": "On oxides and halides in our tests, it missed measured formation enthalpies by 0.07 eV per atom and volumes by 1% on average. Its competing phases and elements may have used any of our builds. Put on one zero, their energies agreed within 0.13 meV per atom in nine of ten, but about one magnetic run in fifty ended in another state."}, "notes": ["A learned potential took the relaxation's first steps, and DFT finished it. No distortion of lower symmetry was looked for, except any that an order of spins or orbitals brings, so the crystal may be unstable against one.", "The hull is built from a list of measured and predicted phases of these elements, in the same method. Most of those were relaxed by a learned potential and then loosely by DFT, which in a few left the potential's cell as it was.", "In our tests the cohesive energies of 22 transition metals missed by 0.4 eV per atom on average, and a compound carries its elements' errors in proportion.", "The states at the Fermi level are averaged over about 0.1 eV.", "A label such as O1 counts that element's sites, in the structure's order.", "The formation energy is relative to fcc Ca, double hcp La, fcc Cu and O₂ molecules.", "Our list of phases has no other structure of this formula, so none was compared.", "Without a U, r²SCAN can turn an insulating oxide or halide with moments into a metal.", "r²SCAN can give a metal moments that are too large, or that the real one lacks, and can choose the wrong order."], "structure": {"cell": {"a": 3.827, "c": 7.058}, "sites": [["Ca", "1a", 0, 0, 0], ["La", "1b", 0, 0, 0.5], ["Cu", "2h", 0.5, 0.5, 0.2205], ["O", "1d", 0.5, 0.5, 0.5], ["O", "4i", 0, 0.5, 0.2196]], "relaxed_in": "r²SCAN", "before_relaxation": {"source": "a calculated one from the Alexandria database", "space_group": "P4/mmm", "cell": {"a": 3.854, "c": 7.103}, "sites": [["Ca", "1a", 0, 0, 0], ["La", "1b", 0, 0, 0.5], ["Cu", "2h", 0.5, 0.5, 0.2174], ["O", "1d", 0.5, 0.5, 0.5], ["O", "4i", 0, 0.5, 0.2212]]}}, "values": {"formation_energy_eV_per_atom": -2.099, "energy_above_hull_meV_per_atom": 57, "cohesive_energy_eV_per_atom": 5.21, "band_gap_eV": 0.0, "states_at_fermi_level_per_eV_per_atom": 0.07, "unenhanced_sommerfeld_coefficient_mJ_per_K2_per_mol_of_atoms": 0.16, "density_g_per_cm3": 6.2, "volume_Å3_per_atom": 11.49, "magnetic_order": "antiferromagnetic", "kind_of_order_is_decided_in_this_method": true, "net_moment_μB_per_formula_unit": 0.0, "dimensions_of_bonding": 3, "is_polar": false, "nearest_neighbours_Å": {"Cu–O": 1.91, "Ca–O": 2.46, "La–O": 2.71}, "neighbours": {"Ca": "8 O at 2.46 Å [CaO₈ cube]", "La": "12 O (4 at 2.71 and 8 at 2.75 Å) [LaO₁₂ cuboctahedron]", "Cu": "5 O (4 at 1.91 and 1 at 1.97 Å) [CuO₅ square pyramid]", "O1": "2 Cu at 1.97 Å (180° apart) and 4 La at 2.71 Å", "O2": "2 Cu at 1.91 Å (180° apart), 2 Ca at 2.46 Å and 2 La at 2.75 Å"}, "shortest_distances_of_other_pairs_Å": {"Cu–Cu": 3.11, "Ca–Cu": 3.12, "La–Cu": 3.35, "Ca–La": 3.53, "Ca–Ca": 3.83, "La–La": 3.83}, "lowest_mixture_of_other_formulas": [{"formula": "LaCu2O4", "space_group": "C2/c", "share_of_atoms": 0.389, "formation_energy_eV_per_atom": -1.852, "structure_is_from": "the Materials Project"}, {"formula": "Ca2CuO3", "space_group": "Immm", "share_of_atoms": 0.333, "formation_energy_eV_per_atom": -2.418, "structure_is_from": "the Materials Project"}, {"formula": "LaCuO3", "space_group": "R-3c", "share_of_atoms": 0.278, "formation_energy_eV_per_atom": -2.266, "structure_is_from": "the Materials Project"}], "energy_above_that_mixture_meV_per_atom": 57}, "notes_on_the_results": {"notes": ["Through its 8 O, Ca shares faces with 2 La, edges with 4 Ca and 8 Cu, and corners with 8 La. Through its 12 O, La shares faces with 2 Ca, 4 La and 8 Cu, and corners with 8 Ca and 4 La. Through its 5 O, Cu shares faces with 4 La, edges with 4 Ca, and corners with 5 Cu (Cu–O–Cu 180°).", "It has no gap, as the valence and conduction bands overlap, by at least 0.28 eV."]}, "run_times": {"relaxation_and_ground_state": ["The learned potential PET-MAD, first guess at the structure, which DFT may not use (9 atoms): 15 s on 4 vCPUs (AMD EPYC).", "r²SCAN single point, 15 runs: from 6 s (9 atoms, 294 k-points, light settings) to 39 s (9 atoms, 810 k-points, spin-polarised) on 4 vCPUs, summing to 3.9 min.", "r²SCAN single point, 5 runs (18 atoms, spin-polarised): from 6 s (144 k-points, light settings) to 12 s (512 k-points) on 16 vCPUs (AMD EPYC), summing to 44 s.", "r²SCAN relaxation, 5 runs: from 9 s (9 atoms, 810 k-points, 5 steps) to 18 s (9 atoms, 384 k-points, spin-polarised, 6 steps) on 16 vCPUs, summing to 66 s.", "r²SCAN single point with band energies, 3 runs (18 atoms, 512 k-points, spin-polarised): from 19 s (bands at 10 k-points) to 70 s (bands at 348 k-points) on 16 vCPUs (AMD EPYC), summing to 2.0 min.", "Together these used 78 vCPU-minutes."]}}